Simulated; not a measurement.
{"formula": "Fe2PtCu", "space_group": "I4/mmm", "property": "Bader charges", "method": {"name": "r²SCAN, with Bader's analysis of the density", "program": "our DFT code", "known_error": "In our tests on over 100 crystals, our DFT code's and VASP's mean charges of an element differed by 0.01 e in the median, and by about 0.3 e at most, in perchlorates, where our DFT code's match a calculation with all the electrons."}, "notes": ["A Bader charge is not an oxidation state: in a salt it's usually smaller, and in an alloy it also counts how the atoms share the space.", "Our own script averages the atoms' charges, and gives any maximum of the density on a bond between two like atoms of a non-metal or metalloid to those atoms.", "Electrons between the atoms, as in an electride, count as an atom's unless the density has a maximum there.", "The values leave out spin–orbit coupling.", "The remaining notes are on the crystal's structure and ground state.", "r²SCAN puts the magnetic metals Cr, Fe and Co too low in energy beside many of their compounds, so one that has been made can seem unstable, most of all where that element is among its competing phases.", "r²SCAN can give a metal moments that are too large, or that the real one lacks, and can choose the wrong order."], "structure": {"cell": {"a": 3.668, "c": 7.667}, "sites": [["Fe", "4d", 0, 0.5, 0.25], ["Pt", "2a", 0, 0, 0], ["Cu", "2b", 0, 0, 0.5]], "relaxed_in": "r²SCAN", "starting_structure": "a calculated one from the Alexandria database"}, "values": {"mean_charges_e": {"Fe": 0.54, "Pt": -1.09, "Cu": 0.01}, "mean_basin_volumes_Å3": {"Fe": 10.8, "Pt": 18.7, "Cu": 11.3}}, "ground_state": {"method": "r²SCAN", "program": "our DFT code", "energy_above_hull_meV_per_atom": 57, "magnetic_order": "ferromagnetic"}, "run_times": {"this_property": ["Our DFT code, r²SCAN single point with Bader charges (4 atoms, 3,888 k-points, spin-polarised): 1.9 min on 4 vCPUs (Intel Xeon)."]}}